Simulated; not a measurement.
{"formula": "AlPSe", "space_group": "C2/m", "property": "band gap under pressure", "method": {"name": "r²SCAN+rVV10, from cells of slightly less and more volume with the shape and atoms relaxed, at 0 K", "program": "dft", "known_error": "In our tests of r²SCAN on nine mostly stiff crystals without moments, the gap's dE/d ln V was on average 1.0 eV from the measured one and its dE/dP 7 meV per GPa, though a soft crystal's error per GPa can be many times that."}, "notes": ["Its molecules, chains or layers are only weakly bound to one another, so the modulus, and any slope per GPa, is rough."], "caution": "The crystal's structure or ground state is in some doubt; see the notes after the results.", "structure": {"cell": {"a": 12.816, "b": 3.6, "c": 6.91, "beta": 116.73}, "sites": [["Al", "4i", 0.1963, 0, 0.1158], ["P", "4i", 0.1844, 0, 0.442], ["Se", "4i", 0.3935, 0, 0.1376]], "relaxed_in": "r²SCAN+rVV10", "starting_structure": "a calculated one from the Alexandria database"}, "values": {"gap_slope_with_pressure_meV_per_GPa": -101, "gap_slope_with_log_volume_eV": 1.68, "least_direct_gap_slope_with_log_volume_eV": 1.58, "hydrostatic_bulk_modulus_GPa": 16.6}, "ground_state": {"method": "r²SCAN+rVV10", "program": "dft", "energy_above_hull_meV_per_atom": 131, "band_gap_eV": 0.81, "magnetic_order": "none"}, "notes_on_the_results": {"notes": ["With 2% less and more volume (steps of 0.02 in ln V), and the shape and atoms relaxed, the pressure changes by +0.37 and −0.30 GPa, which is a bulk modulus of 16.6 GPa. Each 1% of volume changes a by 0.57%, b by 0.04% and c by 0.24%, and the angles too.", "The r²SCAN+rVV10 gap changes by −34 meV when squeezed and by +33 meV when stretched, so dE/d ln V is 1.68 eV and dE/dP is −101.2 meV per GPa.", "The least direct gap changes by −33 meV when squeezed and by +30 meV when stretched, so its dE/d ln V is 1.58 eV and its dE/dP is −95.0 meV per GPa.", "The remaining notes are on the crystal's structure and ground state.", "At its size, the gap in r²SCAN+rVV10 is typically 20 to 40% too narrow, by our tests, and can be under half the real one."]}, "run_times": {"this_property": ["r²SCAN+rVV10 relaxation in a fixed cell, 9 runs (6 atoms, 288 k-points): from 4 s (1 step) to 12 s (5 steps) on 16 vCPUs (AMD EPYC), summing to 72 s.", "r²SCAN+rVV10 single point with band energies, 3 runs (6 atoms, 200 k-points, bands at 78 k-points): 10 to 11 s each on 4 vCPUs (AMD EPYC), summing to 32 s.", "Together these used 21 vCPU-minutes."]}}